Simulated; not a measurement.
{"formula": "MnIrCuGa", "space_group": "F-43m", "property": "optical response and colour of a metal", "method": {"name": "r²SCAN", "program": "dft", "known_error": "In our tests on 21 metals, its reflectance near 633 nm missed the measured one by 4 percentage points in the median, but by 19 to 28 in copper, TiN and AuAl₂, and in an earlier test by 38 in VN."}, "notes": ["The spectrum is that of independent particles, without local fields or spin–orbit coupling. The free electrons' damping isn't calculated, but taken as 0.1 eV. The transitions between bands are smeared by 0.1 eV, and their lifetimes, which would smooth peaks and dips, are left out.", "A reflectance is a flat surface's at normal incidence, and the colour is that of its mirror reflection in daylight. They and ε are means over polarisations. The film is free-standing and has that mean ε, and the sunlight is AM1.5G. The sphere is far smaller than the wavelength, and a value for a range is a mean over photon energy. The dip is the lowest clear local minimum from 390 to 750 nm, and its place is only rough.", "The lowest plasmon is taken as the first energy at which ε₁ rises through zero with an ε₂ under 2, or under 5 if that zero is sharp. The strongest peak of energy loss can lie far higher. Over 8 eV ε₁ often grazes zero, so the plasmon can be many eV wide, and another zero could have counted. Its energy hasn't been tested against measurement.", "The remaining notes are on the crystal's structure and ground state.", "r²SCAN can give a metal moments that are too large, or that the real one lacks, and can choose the wrong order."], "caution": "Some of these results are doubtful; see the notes after them.", "structure": {"cell": {"a": 6.006}, "sites": [["Mn", "4a", 0, 0, 0], ["Ir", "4c", 0.25, 0.25, 0.25], ["Cu", "4d", 0.75, 0.75, 0.75], ["Ga", "4b", 0.5, 0.5, 0.5]], "relaxed_in": "r²SCAN", "starting_structure": "a calculated one from the Open Quantum Materials Database"}, "values": {"unscreened_plasma_energy_of_free_electrons_eV": 4.47, "polarisation_of_plasmon_and_onset": "in the direction in which the crystal conducts best", "lowest_plasmon_eV": 15.2, "interband_onset_eV": null, "reflectance_percent": {"450 nm": 52, "550 nm": 50, "633 nm": 53, "650 nm": 54}, "permittivity_at_633_nm": {"ε1": 0.32, "ε2": 20}, "dip_in_reflectance": {"wavelength_nm": 410, "reflectance_percent": 44}, "interband_ε2": {"0.5 eV": 34, "0.75 eV": 35, "1 eV": 29, "1.25 eV": 33, "1.5 eV": 29, "2 eV": 19, "3 eV": 12, "5 eV": 9.0}, "colour_CIELAB": {"L*": 77, "a*": 0, "b*": -1, "C*": 1}, "sunlight_absorbed_by_an_opaque_piece_percent": 42, "daylight_through_a_10_nm_film_percent": 23, "width_of_hyperbolic_range_eV": null, "absorption_of_a_small_sphere_in_water_um2_per_um3": {"400 to 700 nm": 15, "700 to 1350 nm": 5.0}, "mean_interband_ε2_from_800_to_2500_nm": 33}, "ground_state": {"method": "r²SCAN", "program": "dft", "energy_above_hull_meV_per_atom": 17, "magnetic_order": "antiferromagnetic"}, "notes_on_the_results": {"notes": ["The free electrons' plasma energy is 4.47 eV (5.3 at 43° from a, 5.3 at 35° from b and 1.7 at 55° from c). The plasmon is given for light polarised in the direction in which the crystal conducts best. That polarisation's ε₁ first rises through zero at 2.00 eV, but with an ε₂ of 16 that is too damped to count as a plasmon. The lowest zero that is sharp, or has little loss, is the plasmon at 15.20 eV.", "Up to 8 eV, the mean ε₂ of the transitions between bands has local peaks of 41 at 0.6 eV, 35 at 1.3 eV and 17 at 3.2 eV. For light polarised in the direction in which the crystal conducts best, the ε₂ of the transitions between bands is already over 1 at 0.3 eV, the lowest energy that is looked at, so no onset is given. A clear window, in which it stays under 1 just above the plasmon, is looked for only where the plasmon lies under 5 eV.", "At 633 nm, by axis, ε is −0.26 + 17i at 45° from b, −0.26 + 17i at 35° from a and 1.5 + 26i at 55° from a. Depending on the polarisation, the reflectance runs from 51 to 57%, a contrast of 6 points.", "The absorption of a small sphere of it in water has no strong, clear peak between 0.5 and 5 eV, but rises to 53 μm² per μm³ by 5 eV. The sphere's plasmon needs ε₁ near −3.5 and a small ε₂.", "From 0.35 eV to 0.52 eV the crystal is hyperbolic: ε₁ is negative for one polarisation and positive for another, and in both larger in size than ε₂. The loss matters least at 0.47 eV, where ε is −81 + 63i at 45° from b and 35 + 28i at 55° from c. Its lower end is set by the positive ε₁, and just beyond it ε is 28 + 29i at 55° from c. Its upper end is set by the negative ε₁, and just beyond it ε is −57 + 60i at 45° from b.", "r²SCAN puts the filled d bands of Cu too high, so any transitions from them begin too low, in a true metal by some tenths of an eV. These are the figures of the magnetic order that is given, and can change much with that order. The plasma energy and colour can be far off if the moments are false. Its magnetic order, with its orbitals, has less symmetry than the structure, and so adds to any difference between polarisations. Domains, or warmth, would average that part out.", "The order of its spins splits polarisations that the structure makes alike, so its contrast between polarisations and any hyperbolic range may owe something to that order, and aren't given as values.", "The remaining notes are on the crystal's structure and ground state.", "In its magnetic order, a distortion strains the crystal by up to 0.3% and shifts atoms by up to 0.05 Å, which is averaged out in the structure that is given."]}, "run_times": {"this_property": ["r²SCAN single point with independent-particle optics (8 atoms, 2,048 k-points, 120 bands, k·p interpolation between the k-points, spin-polarised): 2.4 min on 16 vCPUs (AMD EPYC)."]}}